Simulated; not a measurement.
{"formula": "MgAg2Ga2", "space_group": "R-3m", "property": "optical response and colour of a metal", "method": {"name": "r²SCAN", "program": "dft", "known_error": "In our tests on 21 metals, its reflectance near 633 nm missed the measured one by 4 percentage points in the median, but by 19 to 28 in copper, TiN and AuAl₂, and in an earlier test by 38 in VN."}, "notes": ["The spectrum is that of independent particles, without local fields or spin–orbit coupling. The free electrons' damping isn't calculated, but taken as 0.1 eV. The transitions between bands are smeared by 0.1 eV, and their lifetimes, which would smooth peaks and dips, are left out.", "A reflectance is a flat surface's at normal incidence, and the colour is that of its mirror reflection in daylight. They and ε are means over polarisations. The film is free-standing and has that mean ε, and the sunlight is AM1.5G. The sphere is far smaller than the wavelength, and a value for a range is a mean over photon energy. The dip is the lowest clear local minimum from 390 to 750 nm, and its place is only rough.", "r²SCAN puts the filled d bands of Ag too high, so any transitions from them begin too low, in a true metal by some tenths of an eV.", "The lowest plasmon is taken as the first energy at which ε₁ rises through zero with an ε₂ under 2, or under 5 if that zero is sharp. The strongest peak of energy loss can lie far higher. Over 8 eV ε₁ often grazes zero, so the plasmon can be many eV wide, and another zero could have counted. Its energy hasn't been tested against measurement."], "values": {"unscreened_plasma_energy_of_free_electrons_eV": 7.63, "least_unscreened_plasma_energy_over_polarisations_eV": 7.02, "polarisation_of_plasmon_and_onset": "along c", "lowest_plasmon_eV": 11.68, "interband_onset_eV": null, "reflectance_percent": {"450 nm": 78, "550 nm": 73, "633 nm": 69, "650 nm": 68}, "permittivity_at_633_nm": {"ε1": -12, "ε2": 26}, "dip_in_reflectance": {"wavelength_nm": 670, "reflectance_percent": 67}, "interband_ε2": {"0.5 eV": 45, "0.75 eV": 37, "1 eV": 25, "1.25 eV": 31, "1.5 eV": 32, "2 eV": 26, "3 eV": 10, "5 eV": 2.7}, "plasmonic_quality_−ε1/ε2_at_633_nm": 0.47, "colour_CIELAB": {"L*": 88, "a*": -1, "b*": -4, "C*": 4}, "sunlight_absorbed_by_an_opaque_piece_percent": 25, "daylight_through_a_10_nm_film_percent": 14, "width_of_hyperbolic_range_eV": 0.0, "absorption_of_a_small_sphere_in_water_um2_per_um3": {"400 to 700 nm": 8.0, "700 to 1350 nm": 3.7}, "mean_interband_ε2_from_800_to_2500_nm": 33}, "structure": {"cell": {"a": 4.543, "c": 14.888}, "sites": [["Mg", "3a", 0, 0, 0], ["Ag", "6c", 0, 0, 0.2112], ["Ga", "6c", 0, 0, 0.4099]], "relaxed_in": "r²SCAN", "starting_structure": "a calculated one from the Alexandria database"}, "ground_state": {"method": "r²SCAN", "program": "dft", "energy_above_hull_meV_per_atom": 98, "magnetic_order": "none"}, "notes_on_the_results": {"notes": ["The free electrons' plasma energy is 7.63 eV (7.0 across c and 8.7 along c). The plasmon is given for light polarised along c, where the crystal conducts best. With the transitions between bands, the lowest plasmon lies at 11.68 eV, where that polarisation's ε₁ rises through zero and ε₂, with the free electrons' part, is 0.76.", "Up to 8 eV, the mean ε₂ of the transitions between bands has a local peak of 34 at 1.4 eV. For light polarised along c, the ε₂ of the transitions between bands is already over 1 at 0.3 eV, the lowest energy that is looked at, so no onset is given. A clear window, in which it stays under 1 just above the plasmon, is looked for only where the plasmon lies under 5 eV.", "At 633 nm, by axis, ε is −0.29 + 29i across c and −36 + 20i along c. Depending on the polarisation, it reflects 60% across c and 86% along c, a contrast of 26 points.", "The absorption of a small sphere of it in water has no strong, clear peak between 0.5 and 5 eV, but rises to 198 μm² per μm³ by 5 eV. The sphere's plasmon needs ε₁ near −3.5 and a small ε₂."]}, "run_times": {"this_property": ["r²SCAN single point with independent-particle optics (5 atoms, 675 k-points, 65 bands, k·p interpolation between the k-points): 29 s on 4 vCPUs (Intel Xeon)."]}}